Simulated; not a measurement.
{"formula": "CaMgPtGa", "space_group": "Amm2", "property": "electric field gradients and quadrupole couplings", "method": {"name": "r²SCAN", "program": "dft", "known_error": "These runs use's own PAW data, which differ from the ground state's."}, "notes": ["The gradients are for atoms at rest. Vzz is the tensor's principal value of largest size. A coupling is the size of eQVzz/h, for the isotope's tabulated quadrupole moment Q (Stone, IAEA, INDC(NDS)-0833, 2021). A site's number counts its element's sites in the structure's order.", "Spin–orbit coupling is left out, which can move the gradients at and beside Pt. In our tests it moved some heavy elements' by next to nothing, and Bi's in Bi₂Se₃ by over half."], "caution": "Some of these results are doubtful; see the notes after them.", "values": {"sites": {"Ca1": {"Vzz_1e21_V_per_m2": -3.27, "asymmetry": 0.99, "isotope": "43Ca", "quadrupole_coupling_size_MHz": 3.23, "highest_NQR_line_MHz": 0.619}, "Ca2": {"Vzz_1e21_V_per_m2": -3.51, "asymmetry": 0.75, "isotope": "43Ca", "quadrupole_coupling_size_MHz": 3.46, "highest_NQR_line_MHz": 0.697}, "Mg": {"Vzz_1e21_V_per_m2": 1.53, "asymmetry": 0.61, "isotope": "25Mg", "quadrupole_coupling_size_MHz": 7.38, "highest_NQR_line_MHz": 2.08}, "Pt1": {"Vzz_1e21_V_per_m2": -19.2, "asymmetry": 0.36, "Vzz_axis": "along a"}, "Pt2": {"Vzz_1e21_V_per_m2": 24.9, "asymmetry": 0.1, "Vzz_axis": "along c (towards a neighbouring Ca)"}, "Ga": {"Vzz_1e21_V_per_m2": 2.67, "asymmetry": 0.41, "isotope": "69Ga", "quadrupole_coupling_size_MHz": 11.1, "highest_NQR_line_MHz": 5.68}}}, "structure": {"cell": {"a": 7.751, "b": 4.164, "c": 10.271}, "sites": [["Ca", "2a", 0, 0, 0], ["Ca", "2b", 0.5, 0, 0.1235], ["Mg", "4c", 0.1978, 0, 0.7183], ["Pt", "2a", 0, 0, 0.2882], ["Pt", "2b", 0.5, 0, 0.8477], ["Ga", "4c", 0.3039, 0, 0.4046]], "relaxed_in": "r²SCAN", "starting_structure": "a calculated one from the Open Quantum Materials Database"}, "ground_state": {"method": "r²SCAN", "program": "dft", "energy_above_hull_meV_per_atom": 24, "magnetic_order": "none"}, "notes_on_the_results": {"notes": ["By Löwdin's projections in the DFT code, Pt1's d orbitals hold 9.28 electrons, and dxy + dx²−y² − (dxz + dyz)/2 − dz² is +0.09, with z along the axis of Vzz; Pt2's d orbitals hold 9.15 electrons, and dxy + dx²−y² − (dxz + dyz)/2 − dz² is −0.12, with z along the axis of Vzz. These counts move charge from anions to cations, so they compare only between sites with like neighbours, and to about 0.03 electron. A positive imbalance makes Vzz more positive, but uneven p orbitals, which aren't counted, often outweigh it.", "The gradient at Pt1 and Pt2 is what is left of large parts that cancel.", "At Ca1, Ca2, Mg and Ga, a coarser mesh of k-points may change the gradient by up to a quarter, or by 0.04 × 10²¹ V/m² where it is small.", "We haven't compared a gradient at Pt1 and Pt2 with measurement, so the known error doesn't cover it.", "Where the asymmetry is near 1, Vzz's sign and axis say little."]}, "run_times": {"this_property": ["r²SCAN single point with electric field gradients (8 atoms, 2,400 k-points): 2.0 min on 4 vCPUs (Intel Xeon).", "r²SCAN single point with electric field gradients on a coarser k-mesh as a check (8 atoms, 1,080 k-points): 52 s on 4 vCPUs (Intel Xeon).", "r²SCAN single point (8 atoms, 540 k-points): 49 s on 4 vCPUs (Intel Xeon).", "Together these used 15 vCPU-minutes."]}}